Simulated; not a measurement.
{"formula": "Rh3Sb", "space_group": "Pm-3m", "property": "Mössbauer parameters", "of": {"nucleus": "121Sb"}, "method": {"name": "r²SCAN", "program": "dft", "known_error": "In our tests its isomer shifts missed 16 measured ones by 0.5 mm/s on average, and its quadrupole couplings missed 83 measured ones of various elements, three of them Sb's, by 10% in the median."}, "notes": ["The parameters are for atoms at rest. Velocities are for the γ ray of 37.13 keV.", "The isomer shift is against InSb, from the density at the nucleus by a straight line that is fitted to the measured shifts of 16 sites. In our tests that line put InSb itself at +0.47 mm/s, and not at zero. How well it ranks similar crystals hasn't been tested.", "The values leave out spin–orbit coupling."], "values": {"sites": {"Sb": {"isomer_shift_mm_per_s": 1.74, "quadrupole_coupling_mm_per_s": 0}}}, "structure": {"cell": {"a": 3.926}, "sites": [["Rh", "3c", 0, 0.5, 0.5], ["Sb", "1a", 0, 0, 0]], "relaxed_in": "r²SCAN", "starting_structure": "a calculated one from the Materials Project"}, "ground_state": {"method": "r²SCAN", "program": "dft", "energy_above_hull_meV_per_atom": 9, "magnetic_order": "none"}, "notes_on_the_results": {"notes": ["By Löwdin's projections, Sb's valence shell holds 1.57 s and 3.12 p electrons. These counts move charge from anions to cations, so they compare only between sites with like neighbours, and to about 0.03 electron. In a few test crystals an s electron was worth about −19 mm/s of shift, and a p electron +1."]}, "run_times": {"this_property": ["r²SCAN single point with electric field gradients, 2 runs (4 atoms): 11 s (6,912 k-points) and 21 s (16,000 k-points) on 4 vCPUs (AMD EPYC).", "r²SCAN single point (4 atoms, 3,456 k-points): 8 s on 4 vCPUs (AMD EPYC).", "Together these used 2.7 vCPU-minutes."]}}